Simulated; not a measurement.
{"formula": "NH4LiPO3F", "space_group": "P2_1/c", "property": "relaxed structure and formation energy", "method": {"name": "r²SCAN+rVV10", "program": "dft", "known_error": "On layered crystals in our tests, it missed measured formation enthalpies by 0.08 eV per atom and volumes by 1.9% on average. Its competing phases and elements may have used any of our builds. Put on one zero, their energies agreed within 0.13 meV per atom in nine of ten, but about one magnetic run in fifty ended in another state."}, "notes": ["The hull is built from a list of measured and predicted phases of these elements, in the same method. Most of those were relaxed by a learned potential and then loosely by DFT, which in a few left the potential's cell as it was.", "The formation energy leaves out zero-point energy, which matters with so much hydrogen, and in our tests those of compounds rich in N–H bonds lay 0.06 to 0.19 eV per atom below their measured enthalpies.", "A label such as O1 counts that element's sites, in the structure's order.", "Our list of phases has no other structure of this formula, so none was compared.", "The gap in r²SCAN+rVV10 is typically 20 to 30% too narrow, by our tests."], "values": {"formation_energy_eV_per_atom": -1.682, "energy_above_hull_meV_per_atom": 0, "cohesive_energy_eV_per_atom": 4.29, "band_gap_eV": 6.11, "gap_is_direct": true, "least_direct_gap_eV": 6.11, "density_g_per_cm3": 2.15, "volume_Å3_per_atom": 8.64, "magnetic_order": "none", "dimensions_of_bonding": 2, "is_polar": false, "nearest_neighbours_Å": {"N–H": 1.03, "P–O": 1.51, "P–F": 1.6, "Li–O": 1.89}, "neighbours": {"Li": "4 O at 1.89 to 1.98 Å [LiO₄ tetrahedron, angles 105 to 114°]", "P": "3 O (2 at 1.51 and 1 at 1.52 Å) and 1 F at 1.60 Å", "O1": "1 P at 1.51 Å and 2 Li at 1.91 and 1.93 Å", "O2 and O3": "1 P at 1.51 to 1.52 Å and 1 Li at 1.89 to 1.98 Å", "N": "4 H (3 at 1.03 and 1 at 1.04 Å)", "H1, H2 and H3": "1 N at 1.03 to 1.04 Å, facing 1 O at 1.77 to 1.88 Å (N–H···O 168 to 175°)", "H4": "1 N at 1.03 Å, facing 1 O at 2.08 Å (N–H···O 162°)", "F": "1 P at 1.60 Å"}, "shortest_distances_of_other_pairs_Å": {"Li–Li": 3.18}, "lowest_mixture_of_other_formulas": [{"formula": "(NH4)2PO3F", "space_group": "P2_1/c", "share_of_atoms": 0.682, "formation_energy_eV_per_atom": -1.196}, {"formula": "LiPO3", "space_group": "C2/c", "share_of_atoms": 0.227, "formation_energy_eV_per_atom": -2.496, "structure_is_from": "our own calculations"}, {"formula": "LiF", "space_group": "Fm-3m", "share_of_atoms": 0.091, "formation_energy_eV_per_atom": -3.201, "structure_is_from": "the Materials Project"}], "energy_above_that_mixture_meV_per_atom": -8}, "measured": ["Measured at an unlisted temperature: a = 5.463 Å, b = 5.049 Å, c = 14.362 Å and β = 90.82° (Durand et al., Acta Crystallographica B 34, 388, 1978; COD 2106304). The relaxed volume is 4.0% smaller. In the measured cell, the relaxed fractional coordinates put every atom but H within 0.09 Å of its measured place, and every H within 0.59 Å. A measured place of H is often rough, above all where it was found with X-rays, which hardly see H and put it too near the atom that it is bonded to.", "Measured: volume 9.00 Å³/atom (diffraction)."], "structure": {"cell": {"a": 5.47, "b": 4.935, "c": 14.084, "beta": 91.36}, "sites": [["Li", "4e", 0.1835, 0.0601, 0.2459], ["P", "4e", 0.297, 0.5653, 0.1429], ["O", "4e", 0.1269, 0.0714, 0.7106], ["O", "4e", 0.2409, 0.6365, 0.6257], ["O", "4e", 0.4335, 0.012, 0.3397], ["N", "4e", 0.24, 0.5439, 0.4225], ["H", "4e", 0.0602, -0.0053, 0.9029], ["H", "4e", 0.2548, -0.0601, 0.9955], ["H", "4e", 0.3025, 0.7209, 0.3912], ["H", "4e", 0.3407, 0.1172, 0.8991], ["F", "4e", 0.2396, 0.0733, 0.5424]], "relaxed_in": "r²SCAN+rVV10", "before_relaxation": {"source": "a measured one from the Crystallography Open Database", "space_group": "P2_1/c", "cell": {"a": 5.463, "b": 5.049, "c": 14.362, "beta": 90.82}, "sites": [["Li", "4e", 0.1862, 0.0576, 0.2455], ["P", "4e", 0.2983, 0.5586, 0.1438], ["O", "4e", 0.1267, 0.078, 0.7095], ["O", "4e", 0.24, 0.6524, 0.6268], ["O", "4e", 0.4335, 0.0074, 0.3383], ["N", "4e", 0.2455, 0.5496, 0.4214], ["H", "4e", 0.096, 0.013, 0.906], ["H", "4e", 0.25, 0.045, 0.979], ["H", "4e", 0.307, 0.698, 0.395], ["H", "4e", 0.347, 0.058, 0.875], ["F", "4e", 0.2447, 0.0782, 0.5457]]}}, "notes_on_the_results": {"notes": ["DFT reaches this structure both by itself and after a learned potential has taken the relaxation's first steps. No distortion of lower symmetry was looked for, except any that an order of spins or orbitals brings, so the crystal may be unstable against one.", "Through its 4 O, Li shares corners with 2 Li (Li–O–Li 112°) and 4 P. Through its 3 O and 1 F, P shares corners with 4 Li. That count leaves out N.", "The strongest bonds, judged by their lengths, form layers and separate NH₄ groups, and the shortest contact between those is O–H at 1.77 Å. Between atoms other than H it is O–N at 2.81 Å.", "The formation energy is relative to bcc Li, black P (measured enthalpies usually start from red P or else from white P, which lies higher), O₂ molecules, N₂ molecules, H₂ molecules and F₂ molecules.", "The relaxed crystal is itself among the listed phases, one from the Materials Project, and the Materials Project or the COD lists a sample in its space group.", "No moments survive from a start with parallel spins.", "The band gap is direct, at Γ."]}, "run_times": {"relaxation_and_ground_state": ["The learned potential PET-MAD, first guess at the structure, which DFT may not use (44 atoms): 18 s on 4 vCPUs (AMD EPYC).", "r²SCAN+rVV10 single point, 2 runs (44 atoms, 32 k-points, spin-polarised): 9 to 11 s each on 16 vCPUs (AMD EPYC).", "r²SCAN+rVV10 relaxation, 3 runs (44 atoms): from 12 s (18 k-points, 8 steps) to 25 s (32 k-points, 11 steps) on 16 vCPUs (AMD EPYC), summing to 54 s.", "r²SCAN+rVV10 single point with band energies, 2 runs (44 atoms, 32 k-points): 7 s (bands at 5 k-points) and 16 s (bands at 70 k-points) on 16 vCPUs (AMD EPYC).", "Together these used 27 vCPU-minutes."]}}